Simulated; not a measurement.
{"formula": "NdBi2O4I", "space_group": "P4/mmm", "property": "point defect", "of": {"defect": "I on O's site"}, "method": {"name": "HSE06 supercell at one k-point, with the atoms held where r²SCAN left them after a search in PBEsol, and corrected for its size", "program": "VASP 6.6.1, with our DFT code for the band gap and the permittivities, and pydefect 0.10.1 for the correction"}, "notes": ["Charges from +1 to −1 were calculated, in a supercell of 64 atoms whose images lie 11.3 Å apart. There, at one mean-value k-point, away from Γ, VASP relaxed ten defect structures with PBEsol, and then, with r²SCAN, the best at each charge that the defect held. A relaxation stops, often at its first step in the second functional, once it is predicted to gain under 4 meV more in the first or 8 meV in the second, and that gain is counted. One that runs out of steps may have up to 50 meV left. The size correction (after Kumagai and Oba) uses a static permittivity of 17 to 37 by axis.", "Only the nearest neighbours are listed, so longer bonds may be left out.", "A shallow level's depth isn't the hybrid's own, since the model takes its mass and permittivity from the study in r²SCAN.", "The remaining notes are on the crystal's structure and ground state.", "Nd is calculated as trivalent, with its 4f electrons held in the core, so their moment and levels are left out. Its PAW file is pslibrary's, regenerated with an added f projector that was set by agreement with VASP.", "The gap in r²SCAN is typically 20 to 30% too narrow, by our tests.", "With spin–orbit coupling a gap in r²SCAN is usually too narrow, so it needn't be nearer the real one than the gap without.", "The ground state's values with spin–orbit coupling are our DFT code's without it, plus the changes that VASP finds in r²SCAN, since our DFT code can't add it with our PAW files that hold 4f electrons in the core."], "caution": "Some of these results are doubtful; see the notes after them.", "structure": {"cell": {"a": 3.978, "c": 9.744}, "sites": [["Nd", "1a", 0, 0, 0], ["Bi", "2h", 0.5, 0.5, 0.2587], ["O", "4i", 0, 0.5, 0.1499], ["I", "1b", 0, 0, 0.5]], "relaxed_in": "r²SCAN", "starting_structure": "a measured one from the Crystallography Open Database"}, "values": {"host_band_gap_eV": 2.04, "stable_charges": null, "transition_levels": [{"charges": "+1/0", "above_valence_band_eV": 2.04, "below_conduction_band_eV": 0.0, "kind": "shallow donor"}]}, "ground_state": {"method": "r²SCAN", "program": "our DFT code", "energy_above_hull_meV_per_atom": 0, "magnetic_order_without_4f_moments": "none"}, "notes_on_the_results": {"notes": ["VASP then ran HSE06 on two of the defect's structures and on the perfect cell, with the atoms held. Those are the states that were stable in r²SCAN or might become so, and the hybrid hasn't tested any other charge. The valence-band top is the perfect cell's highest level, moved by r²SCAN's step from its k-point to the true top, and the gap of 2.0 eV is HSE06's by our DFT code. These values leave out spin–orbit coupling, which narrows the ground state's gap by 0.34 eV. The 4f electrons of Nd are held in the core, so any band edge, level or trapping that they would bring is left out.", "The study in r²SCAN has these doubts. A separate search, for the crystal's doping limits, found this defect lower, with a formation energy at the valence-band top of 2.59 eV at a charge of +2. So which charges are stable isn't settled, nor is any level or energy that this undercuts. The hybrid ran only on its structures, so a level beside a charge of +2 isn't settled here either.", "As the Fermi level rises through the gap, the defect's charge seems to go from +1 to 0. (+1/0) is shallow: no deeper state of its electron was found, and a hydrogen-like model with a calculated band mass of 0.24 free-electron masses binds it by under 0.01 eV. No negative state was found to be stable in the gap.", "Counting from the valence-band top, the study from r²SCAN's energies, in the same gap, has (+1/0) shallow, under 0.01 eV from the conduction-band bottom by a hydrogen-like model.", "At a charge of +1, it has 2 Bi at 2.76 Å, 4 O at 2.99 Å and 2 Nd at 3.14 Å, where O had 2 Bi at 2.25 Å, 2 Nd at 2.47 Å and 4 O at 2.81 Å, and lies 0.8 Å off the site, and 2 Bi atoms have moved 0.8 Å away from the defect's site.", "In HSE06 some of the charge is in a band at a charge of 0, so that state is left out.", "At a charge of −1 the extra electrons spread widely from each of the search's usual starting structures that settled in PBEsol, whose conduction band lies too low. So four distorted starting structures were relaxed again at a k-point where that band lies 0.63 eV higher. None gave a settled structure with those electrons localised in the gap. A DX centre isn't ruled out.", "These further numbers aren't settled. A state at a charge of 0 isn't counted, since some of the charge is in a band. If it is counted, then by HSE06's own states, at +1 and 0, (+1/0) lies 0.51 eV inside the conduction band. The energy of so spread an electron depends on the cell. At its one k-point, the perfect crystal's lowest empty level lies 0.69 eV above the conduction-band bottom, and the electron gains up to 0.11 eV by exchange with itself.", "The remaining notes are on the crystal's structure and ground state.", "The ground state's band edges weren't searched for again with spin–orbit coupling, so its gap with that may be too wide."], "on_the_method": {"known_error": "This sort of defect wasn't checked systematically, but donors' levels deeper than 0.1 eV were 0.3 eV from measured ones on average, and anion vacancies' 0.5 eV."}}, "run_times": {"this_property": ["Our DFT code, r²SCAN single point, 2 runs (8 atoms): 6 s (64 k-points) and 10 s (256 k-points) on 4 vCPUs (Intel Xeon).", "Our DFT code, HSE06 single point with band energies (8 atoms, 64 k-points, bands at 1 k-point): 30 s on 16 vCPUs (Intel Xeon).", "Our DFT code, r²SCAN single point with band energies (8 atoms, 150 k-points, bands at 4 k-points): 7 s on 4 vCPUs (Intel Xeon).", "Our DFT code, r²SCAN DFPT Γ-point phonons, permittivity and Born charges with their ground state (8 atoms, 100 k-points, 400-point k-mesh for the field's response in a reduced basis, 864-point k-mesh for the sum of the electric susceptibility): 2.0 min on 16 vCPUs (AMD EPYC).", "pydefect, finite-size charge corrections, 10 runs: 2 to 3 s each on 4 vCPUs, summing to 27 s.", "Its runs, timed or not, include those on the perfect crystal, and the semilocal search for the defect's structures."]}}